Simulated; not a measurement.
{"formula": "Sn4BiSb", "space_group": "Pmmm", "property": "Mössbauer parameters", "of": {"nucleus": "119Sn"}, "method": {"name": "r²SCAN+rVV10", "program": "dft", "known_error": "In our tests its isomer shifts missed 27 measured ones by 0.12 mm/s on average, and its splittings were typically a quarter off, and too large for tin(II)."}, "notes": ["The parameters are for atoms at rest. Velocities are for the γ ray of 23.87 keV. The splitting has the sign of eQVzz, for the excited level's tabulated quadrupole moment Q of −132 mb (Stone, IAEA, INDC(NDS)-0833, 2021). A site's number counts its element's sites in the structure's order.", "The isomer shift is against CaSnO₃ or SnO₂, from the density at the nucleus by a straight line that is fitted to the measured shifts of 27 sites. How well it ranks similar crystals hasn't been tested.", "Spin–orbit coupling is left out, which can move the gradients at and beside Sn, Bi and Sb. In our tests it moved some heavy elements' by next to nothing, and Bi's in Bi₂Se₃ by over half."], "structure": {"cell": {"a": 3.081, "b": 5.619, "c": 9.863}, "sites": [["Sn", "2q", 0, 0, 0.3385], ["Sn", "2r", 0, 0.5, 0.1754], ["Bi", "1a", 0, 0, 0], ["Sb", "1g", 0, 0.5, 0.5]], "relaxed_in": "r²SCAN+rVV10", "starting_structure": "a calculated one from the Alexandria database"}, "values": {"sites": {"Sn1": {"isomer_shift_mm_per_s": 2.64, "quadrupole_splitting_mm_per_s": 0.78, "Vzz_1e21_V_per_m2": -9.34, "asymmetry": 0.21, "Vzz_axis": "along a (towards a neighbouring Sn)"}, "Sn2": {"isomer_shift_mm_per_s": 2.66, "quadrupole_splitting_mm_per_s": 0.79, "Vzz_1e21_V_per_m2": -9.34, "asymmetry": 0.4, "Vzz_axis": "along a (towards a neighbouring Sn)"}}, "mean_isomer_shift_mm_per_s": 2.65}, "ground_state": {"method": "r²SCAN+rVV10", "program": "dft", "energy_above_hull_meV_per_atom": 115, "magnetic_order": "none"}, "notes_on_the_results": {"notes": ["By Löwdin's projections, Sn1's valence shell holds 1.61 s and 2.39 p electrons, of which the p orbital along the axis of Vzz holds 0.87 electrons, and the two across it 0.76 each on average; Sn2's valence shell holds 1.63 s and 2.40 p electrons, of which the p orbital along the axis of Vzz holds 0.86 electrons, and the two across it 0.77 each on average. These counts move charge from anions to cations, so they compare only between sites with like neighbours, and to about 0.03 electron. In our tests an imbalance of under 0.2 electron followed the gradient poorly. In a few test crystals an s electron was worth about +3.6 mm/s of shift, and a p electron −0.4.", "The remaining notes are on the crystal's structure and ground state.", "The crystal's relaxation began in space group P2/m with 6 atoms in the primitive cell, and ended within 0.03 Å of the higher symmetry of space group Pmmm."]}, "run_times": {"this_property": ["r²SCAN+rVV10 single point with electric field gradients, 2 runs (6 atoms): 19 s (1,120 k-points) and 29 s (2,280 k-points) on 16 vCPUs (AMD EPYC).", "r²SCAN+rVV10 single point (6 atoms, 504 k-points): 11 s on 16 vCPUs (AMD EPYC).", "Together these used 16 vCPU-minutes."]}}